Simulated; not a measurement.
{"formula": "ScVCl6", "space_group": "C2/c", "property": "relaxed structure and formation energy", "method": {"name": "r²SCAN+U+rVV10 (U = 1 eV on V)", "program": "dft", "known_error": "On oxides and halides with a U in our tests, it missed measured formation enthalpies by 0.03 eV per atom and volumes by 2% on average. Its competing phases and elements may have used any of our builds. Put on one zero, their energies agreed within 0.13 meV per atom in nine of ten, but about one magnetic run in fifty ended in another state."}, "notes": ["A learned potential took the relaxation's first steps, and DFT finished it. No distortion of lower symmetry was looked for, except any that an order of spins or orbitals brings, so the crystal may be unstable against one.", "The hull is built from a list of measured and predicted phases of these elements, in the same method. Most of those were relaxed by a learned potential and then loosely by DFT, which in a few left the potential's cell as it was.", "The energies of the metals with a U, and of O₂, F₂ and Cl₂, each have a shift that is fitted to measured formation enthalpies.", "A label such as Cl1 counts that element's sites, in the structure's order.", "Through its 6 Cl, Sc shares edges with 3 V. Through its 6 Cl, V shares edges with 3 Sc.", "Our list of phases has no other structure of this formula, so none was compared.", "In our tests on five chlorides and bromides, the gap in r²SCAN with a U was up to 1.5 eV too narrow.", "r²SCAN+U+rVV10 can choose the wrong magnetic order, or give one to a crystal that really has none.", "With a U, an order of the d orbitals can distort a crystal far more than it really does."], "caution": "Some of these results are doubtful; see the notes after them.", "values": {"formation_energy_eV_per_atom": -1.954, "energy_above_hull_meV_per_atom": 8, "band_gap_eV": 1.49, "gap_is_direct": false, "least_direct_gap_eV": 1.54, "density_g_per_cm3": 2.63, "volume_Å3_per_atom": 24.34, "magnetic_order": "antiferromagnetic", "kind_of_order_is_decided_in_this_method": false, "net_moment_μB_per_formula_unit": 0.0, "dimensions_of_bonding": 2, "is_polar": false, "nearest_neighbours_Å": {"V–Cl": 2.39, "Sc–Cl": 2.48}, "neighbours": {"Sc": "6 Cl (4 at 2.48 and 2 at 2.49 Å) [ScCl₆ octahedron, angles 84 to 94°]", "V": "6 Cl (4 at 2.39 and 2 at 2.40 Å) [VCl₆ octahedron]", "Cl1": "1 V at 2.40 Å and 1 Sc at 2.48 Å (V–Cl–Sc 94°)", "Cl2": "1 V at 2.39 Å and 1 Sc at 2.48 Å (V–Cl–Sc 95°)", "Cl3": "1 V at 2.39 Å and 1 Sc at 2.49 Å (V–Cl–Sc 94°)"}, "shortest_distances_of_other_pairs_Å": {"Sc–V": 3.57}, "lowest_mixture_of_other_formulas": [{"formula": "ScCl3", "space_group": "R-3", "share_of_atoms": 0.5, "formation_energy_eV_per_atom": -2.426, "structure_is_from": "the Materials Project"}, {"formula": "VCl3", "space_group": "P-1", "share_of_atoms": 0.5, "formation_energy_eV_per_atom": -1.498, "structure_is_from": "the Materials Project"}], "energy_above_that_mixture_meV_per_atom": 8}, "structure": {"cell": {"a": 6.188, "b": 10.748, "c": 11.714, "beta": 90.51}, "sites": [["Sc", "4e", 0, 0.1673, 0.25], ["V", "4e", 0, 0.4999, 0.25], ["Cl", "8f", 0.144, 0.3385, 0.3699], ["Cl", "8f", 0.1698, 0.3468, 0.8682], ["Cl", "8f", 0.1859, 0.0063, 0.3675]], "relaxed_in": "r²SCAN+U+rVV10 (U = 1 eV on V)", "before_relaxation": {"source": "a calculated one, made by putting other elements into a structure from the Materials Project or the Crystallography Open Database and relaxing it with the learned potential PET-OMat", "space_group": "P-31c", "cell": {"a": 6.296, "c": 13.322}, "sites": [["Sc", "2c", "1/3", "2/3", 0.25], ["V", "2a", 0, 0, 0.25], ["Cl", "12i", 0.0224, 0.3207, 0.1451]]}}, "notes_on_the_results": {"notes": ["The lowest orders that were compared lie within 1 meV per magnetic atom of each other, so in this method the crystal would order only below about 10 K, if at all, unless other pairs of spins couple more strongly.", "The crystal's relaxation began in space group P-31c with 16 atoms in the primitive cell, and didn't keep that symmetry.", "The strongest bonds, judged by their lengths, form layers, and the shortest contact between those is Cl–Cl at 3.64 Å.", "The formation energy is relative to hcp Sc (ferromagnetic in r²SCAN+rVV10, unlike the real metal; the moments lower that metal by about 40 meV per Sc atom), V's fitted energy and Cl₂'s fitted energy.", "The magnetic order is undecided, since the lowest states are too close to rank with confidence.", "The gap depends on the order: in r²SCAN+U+rVV10 and on the same k-points, another state, with a net moment of 2.0 μB per formula unit, has a gap that is 0.07 eV narrower.", "Occupations of the d shells' natural orbitals, out of 1 for each spin, with U = 1 eV on V: V, majority 0.99 × 2, 0.29 × 2, 0.13 and minority 0.23 × 2, 0.09, 0.07 × 2.", "The electrons with a U may settle in several states, and this is the lowest that a search found in this cell. The orbitals with a U have less symmetry than the starting structure, and the atoms were free to follow.", "The band gap is indirect, from the zone-boundary point k = (0.5, 0.5, −0.5) to the zone-boundary point k = (0, 1, 0). The least direct gap lies at the zone-boundary point k = (0, 1, 0). Here k is in the reciprocal axes of the conventional cell."]}, "run_times": {"relaxation_and_ground_state": ["r²SCAN+U+rVV10 single point (16 atoms, 32 k-points, spin-polarised): 43 s on 4 vCPUs (AMD EPYC 9R45).", "r²SCAN+U+rVV10 search for the lowest filling of the orbitals, 3 runs (16 atoms, 12 k-points, spin-polarised, light settings): 85 s to 5.8 min each on 4 vCPUs, summing to 13 min.", "r²SCAN+U+rVV10 single point, 10 runs (16 atoms): from 8 s (30 k-points, light settings) to 48 s (32 k-points, spin-polarised) on 4 vCPUs, summing to 4.7 min.", "r²SCAN+U+rVV10 single point, 19 runs (spin-polarised, light settings): from 5 s (16 atoms, 30 k-points) to 47 s (32 atoms, 54 k-points) on 16 vCPUs, summing to 6.1 min.", "r²SCAN+U+rVV10 relaxation, 2 runs (16 atoms, spin-polarised): 27 s (30 k-points, 2 steps) and 91 s (32 k-points, 9 steps) on 4 vCPUs (Intel Xeon 6975P-C).", "r²SCAN+U+rVV10 relaxation, 2 runs (16 atoms, spin-polarised): 26 s (96 k-points, 2 steps) and 28 s (32 k-points, 6 steps) on 16 vCPUs (Intel Xeon).", "r²SCAN+U+rVV10 relaxation (16 atoms, 96 k-points, spin-polarised, 2 steps): 4 s on one H100 GPU.", "r²SCAN+U+rVV10 single point with band energies, 2 runs (16 atoms, 96 k-points, spin-polarised): 4 s (bands at 17 k-points) and 4 s (bands at 45 k-points) on one H100 GPU.", "Together these used 3.2 vCPU-hours and 11 s of an H100."]}}